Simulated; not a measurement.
{"formula": "TiNiSi", "space_group": "Pnma", "property": "surface energy and work function", "of": {"face": "(0 0 1)", "termination": "Ti, with Si at 0.42 Å beneath it as cut"}, "method": {"name": "r²SCAN on a slab", "program": "dft", "known_error": "In our r²SCAN tests, work functions were 0.2 eV too low on average and up to 0.7 (37 faces of 16 crystals), and five elements' mean surface energies within 21% of measurement; compounds' are untested."}, "notes": ["The slab has no spin, so any moment that Ni would take up at the face is left out.", "The surface stress is rough: in our test on one face of a metal, it went from 0.8 to 1.9 N/m with the mesh and the thickness.", "The cut breaks 26.9 Ti–Ni (2.74 to 2.75 Å), 17.9 Ti–Si (2.62 Å), 9.0 Ni–Si (2.35 Å) and 9.0 Ti–Ti (3.21 Å) bonds per nm², for the two new faces together.", "The slab is bare and stoichiometric. A learned potential (PET-OMat) chose its cut and starting positions, from which r²SCAN relaxed it. A reconstruction may have been missed, and no other thickness was tried."], "caution": "The crystal's structure or ground state is in some doubt; see the notes after the results.", "values": {"surface_energy_J_per_m2": 2.84, "work_function_eV": 3.92, "tensile_surface_stress_averaged_over_directions_N_per_m": 2.6, "outer_atoms_move_out_from_slab_middle_A": {"Ti": -0.14}}, "structure": {"cell": {"a": 6.128, "b": 3.642, "c": 6.967}, "sites": [["Ti", "4c", 0.0218, 0.25, 0.1814], ["Ni", "4c", 0.1401, 0.25, 0.5603], ["Si", "4c", 0.2667, 0.25, 0.8787]], "relaxed_in": "r²SCAN", "starting_structure": "a measured one from the Crystallography Open Database", "slab": {"atoms": 24, "thickness_A": 13.9, "surface_cell": {"a": 3.64, "b": 6.13, "gamma": 90.0}}}, "ground_state": {"method": "r²SCAN", "program": "dft", "energy_above_hull_meV_per_atom": 0, "magnetic_order": "none"}, "notes_on_the_results": {"notes": ["Another cut of this face gives 2.72 J/m².", "The remaining notes are on the crystal's structure and ground state.", "Learned potentials relaxed some other structures of this formula and put them higher, and DFT didn't calculate them, so one may still be lower."]}, "run_times": {"this_property": ["The learned potential PET-OMat, first guess at the structure, which DFT may not use (12 atoms): 10 s on 4 vCPUs (Intel Xeon).", "The learned potential PET-OMat, screening and relaxations of candidate slabs, 4 runs (at most 112 atoms): from 36 s (1 face) to 3.5 min (13 faces) on 16 vCPUs, summing to 5.6 min.", "r²SCAN relaxation in a fixed cell, 5 runs (cell with vacuum): from 30 s (24 atoms, 60 k-points, 4 steps) to 2.1 min (48 atoms, 30 k-points, 6 steps) on 16 vCPUs, summing to 5.1 min.", "r²SCAN single point, 8 runs: from 17 s (12 atoms, 1,350 k-points) to 2.2 min (48 atoms, 60 k-points, cell with vacuum) on 16 vCPUs (AMD EPYC), summing to 6.5 min.", "r²SCAN single point (12 atoms, 1,350 k-points): 47 s on 4 vCPUs (Intel Xeon 6975P-C).", "Together these used 4.7 vCPU-hours.", "These runs were for 5 cuts of its faces together."]}}